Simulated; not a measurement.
{"formula": "EuSe", "space_group": "Pm-3m", "property": "plasma frequency and Fermi velocity", "method": {"name": "r²SCAN+rVV10", "program": "The DFT code and BoltzTraP2 26.3.1", "known_error": "In our tests on 28 metals, its plasma frequencies missed the measured ones by 13% in the median and were mostly too high, most of all in the magnets Fe and FeSn, at 1.7 and 2.6 times the measured."}, "notes": ["BoltzTraP2 interpolated the bands from 16872 irreducible k-points. The sums over the Fermi surface are at 300 K, without spin–orbit coupling. The plasma frequency is Drude's, unscreened. All electrons are taken to have one mean free path λ, which isn't calculated. Correlations that make electrons heavier are left out.", "These are the figures of the magnetic order that is given, and can change much with that order.", "The remaining notes are on the crystal's structure and ground state.", "r²SCAN can make the volume of a compound of divalent Eu 5% too small."], "caution": "Some of these results are doubtful; see the notes after them.", "structure": {"cell": {"a": 3.707}, "sites": [["Eu", "1a", 0, 0, 0], ["Se", "1b", 0.5, 0.5, 0.5]], "relaxed_in": "r²SCAN+rVV10", "starting_structure": "a calculated one from the Open Quantum Materials Database"}, "values": {"plasma_frequency_eV": 1.26, "rms_fermi_velocity_1e5_m_per_s": 2.65, "resistivity_times_mean_free_path_1e-16_ohm_m2": 90.7, "spin_polarisation_of_current_percent": 100}, "ground_state": {"method": "r²SCAN+rVV10", "program": "dft", "energy_above_hull_meV_per_atom": 287, "magnetic_order": "ferromagnetic"}, "notes_on_the_results": {"notes": ["The mean plasma frequency is 1.26 eV for the majority spin and 0.00 eV for the minority spin, which add in squares. In these sums the two spins have 0.22 and 0.00 states per eV and atom. With one relaxation time, the current's spin polarisation is 100%, in favour of the majority spin.", "r²SCAN+rVV10 puts europium's filled 4f states too high, so the real crystal may be a semiconductor, with no Fermi surface.", "In this method it has few carriers, whose number rests on a slight overlap of the bands, so these figures are only rough.", "The remaining notes are on the crystal's structure and ground state.", "The crystal lies 287 meV per atom above another structure of this formula, a measured one (COD 9008634) in space group Fm-3m.", "r²SCAN puts europium's filled 4f states too high, which often closes a gap, and then makes its magnetic order unreliable. In that functional the crystal's electrons nearly fill whole bands, so the real one may well be a semiconductor.", "r²SCAN+rVV10 can choose the wrong magnetic order in a metal."]}, "run_times": {"this_property": ["r²SCAN+rVV10 single point with band energies, 9 runs (2 atoms, 6,912 k-points, spin-polarised): from 12 s to 27 s (both of those: bands at 320 k-points) on 4 vCPUs, summing to 3.0 min.", "r²SCAN+rVV10 single point with band energies, 20 runs (2 atoms, 6,912 k-points, spin-polarised): from 8 s (bands at 1,406 k-points) to 19 s (bands at 891 k-points) on 16 vCPUs, summing to 3.6 min.", "BoltzTraP2, band interpolation and Boltzmann transport, 5 runs (2 atoms, 11 bands): from 14 s (146 irreducible k-points) to 98 s (2,280 irreducible k-points) on 4 vCPUs (AMD EPYC), summing to 2.8 min.", "BoltzTraP2, band interpolation and Boltzmann transport, 2 runs (2 atoms, 11 bands): 12 min (6,201 irreducible k-points) and 58 min (16,872 irreducible k-points) on 32 vCPUs.", "Together these used 39 vCPU-hours."]}}